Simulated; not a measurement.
{"formula": "YFeO3", "space_group": "Pnma", "property": "the electronic and static permittivities, Born charges and optical vibrations at Γ", "method": {"name": "the dielectric response, starting from the crystal as relaxed in r²SCAN+U (U = 2.5 eV on Fe)", "program": "our DFT code", "run_in": "r²SCAN+U, with HSE06's ε∞", "as_run": ["Our DFT code calculated the vibrations at Γ and the Born charges in r²SCAN+U, from the forces and the Berry phases with atoms moved, for the relaxed crystal, in its magnetic order. Perturbation theory here doesn't take that functional with spin, so the electronic permittivity is HSE06's, on the same structure. In our tests HSE06's electronic permittivity was 5% below the measured one in MnO, and 7 to 25% below PBEsol+U's in four oxides."], "by_quantity": ["birefringence: HSE06, on the structure from r²SCAN+U, of the electrons alone, at long wavelengths; in size", "electronic permittivity: HSE06, on the structure from r²SCAN+U", "refractive index: HSE06, on the structure from r²SCAN+U, of the electrons alone, at long wavelengths"], "in_general": "Perturbation theory gives the electronic permittivity and, except in most magnets, the Born charges. Where it can't take the ground state's functional, another stands in. Harmonic vibrations give the ions' part. Against measurements, r²SCAN's electronic permittivity was typically 5% off (HSE06's 2%), at worst 31% high or 66% low, and the top frequency 3%. Across 120 crystals, r²SCAN's static permittivity was typically 4% off below 20, and 21% above. Our DFT code gives the electrons' response and force constants. A repeat uses VASP. Our own scripts take slopes where runs give only forces or Berry phases, impose symmetry and sum rules, find the modes, and apply Gonze and Lee's formulas."}, "notes": ["Our DFT code calculated the vibrations at Γ and the Born charges in r²SCAN+U, from the forces and the Berry phases with atoms moved, for the relaxed crystal, in its magnetic order. Perturbation theory here doesn't take that functional with spin, so the electronic permittivity is HSE06's, on the same structure. In our tests HSE06's electronic permittivity was 5% below the measured one in MnO, and 7 to 25% below PBEsol+U's in four oxides."], "structure": {"cell": {"a": 5.601, "b": 7.629, "c": 5.285}, "sites": [["Y", "4c", 0.0687, 0.25, 0.4811], ["Fe", "4a", 0, 0, 0], ["O", "4c", 0.459, 0.25, 0.6127], ["O", "8d", 0.1958, 0.558, 0.6929]], "relaxed_in": "r²SCAN+U (U = 2.5 eV on Fe)", "starting_structure": "a measured one from the Crystallography Open Database"}, "values": {"electronic_permittivity": "4.96 (in HSE06, on the structure from r²SCAN+U)", "static_permittivity": 24.2, "refractive_index": "2.226 (in HSE06, on the structure from r²SCAN+U)", "birefringence": "0.051 (in HSE06, on the structure from r²SCAN+U)", "lowest_optical_vibration_at_Γ_in_cm⁻¹": "98 (in r²SCAN+U)", "highest_vibration_at_Γ_without_the_longitudinal_shift_in_cm⁻¹": "650 (in r²SCAN+U)", "highest_vibration_at_Γ_with_the_longitudinal_shift_in_cm⁻¹": 673}, "notes_on_the_results": {"notes": ["Electronic permittivity ε∞, with the ions held: 5.07 along a, 4.84 along b and 4.96 along c, with a mean of 4.96. Well below the gap and above the vibrations, the mean gives a refractive index of 2.226, and the birefringence is 0.051.", "Born charges in e, as means over directions: Y +3.83, Fe +3.95, O1 −2.61 (principal values −3.18, −2.72 and −1.92), O2 −2.59 (principal values −3.33, −2.32 and −2.11).", "Static permittivity, with the ions free and the cell held: 22.3 along a, 25.9 along b and 24.5 along c, with a mean of 24.2. Of the 19.3 that the ions add to the mean, 2.69 comes from the vibration at 318 cm⁻¹ (kinetic energy 55% Fe and 43% O), 2.62 from that at 162 cm⁻¹ (51% O, 39% Fe and 11% Y) and 2.34 from that at 258 cm⁻¹ (69% Fe and 28% O). The lowest vibration that adds 0.1 or more is at 141 cm⁻¹ (65% Y and 31% Fe), and adds 0.13. The polar vibrations' mean frequency, weighted by what each adds and taken over inverse squares, is 236 cm⁻¹.", "Optical vibrations at Γ, without the longitudinal shift, run from 98 to 650 cm⁻¹, and number 57. The lowest one's kinetic energy is 63% Y, 21% O and 16% Fe, and the highest one's 100% O. With the field that a long polar wave brings, the highest frequency in any direction is 673 cm⁻¹, and that vibration's kinetic energy is 78% O and 14% Fe.", "For comparison, the crystal was relaxed again and calculated wholly in PBEsol, with a U of 3.5 eV on Fe. Its volume there is 1.2% smaller. That gives a mean electronic permittivity of 6.41 and a static one of 27.5, with the lowest vibration at 91 cm⁻¹."]}, "run_times": {"this_calculation": ["Our DFT code, r²SCAN+U finite-difference Γ-point phonons with their ground state (20 atoms, 72 k-points, spin-polarised): 7.8 min on 16 vCPUs (AMD EPYC).", "Our DFT code, r²SCAN+U single point with Berry-phase polarisation, 18 runs (20 atoms, 120 k-points, spin-polarised): 89 s to 11 min each on 16 vCPUs, summing to 66 min.", "Our DFT code, HSE06 single point (20 atoms, 24 k-points, spin-polarised): 6.3 min on 16 vCPUs (Intel Xeon).", "Our DFT code, HSE06 DFPT permittivity and Born charges with their ground state (20 atoms, 24 k-points, spin-polarised): 15 min on 32 vCPUs (Intel Xeon).", "Our DFT code, PBEsol+U single point (20 atoms, 36 k-points, spin-polarised): 10 s on 4 vCPUs (AMD EPYC).", "Our DFT code, PBEsol+U single point (20 atoms, 180 k-points, spin-polarised): 11 s on 16 vCPUs (AMD EPYC).", "Our DFT code, PBEsol+U relaxation (20 atoms, 36 k-points, spin-polarised, 6 steps): 17 s on 16 vCPUs (AMD EPYC).", "Our DFT code, PBEsol+U single point with band energies, 2 runs (20 atoms, 180 k-points, spin-polarised): 22 s (bands at 102 k-points) and 23 s (bands at 5 k-points) on 16 vCPUs.", "Our DFT code, PBEsol+U DFPT Γ-point phonons, permittivity and Born charges with their ground state (20 atoms, 72 k-points, 288-point k-mesh for the field's response in a reduced basis, spin-polarised): 15 min on 16 vCPUs (AMD EPYC).", "Together these used 33 vCPU-hours."]}}